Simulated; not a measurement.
{"formula": "CoAuSe2", "space_group": "R-3m", "property": "orbital make-up of the electronic states", "method": {"name": "r²SCAN, with Löwdin's projections of the states", "program": "our DFT code", "known_error": "In our tests on 61 crystals, our DFT code and VASP agreed within 0.05 eV on a centre and 1 point on a share nine times in ten, but another choice of orbitals often changes a share by 10 to 60% of itself, and typically moves a centre by 0.1 eV, or by 0.3 for an early metal's d and 0.7 for a metal's p."}, "notes": ["Our DFT code projects the states on free atoms' orbitals, made orthogonal by Löwdin's method, and our own script averages over energy, so counts and shares are approximate.", "A shell's centre is the mean energy of the middle 80% of its filled states, over all its element's atoms, and its marks are the means around their 10% and 90% points. Its count includes its share of the bonds, so a formally empty shell has one too.", "Energies are from the Fermi level, and states are counted down to −12 eV, or −17 for Se 4p. A shell may have gaps between its marks, so its centre is a mean and needn't be a level. Weight in a distant band can pull a mark far out, and the centre too.", "Densities of states are of both spins, and are converged to about 5%, except beside narrow peaks and in dips. Those at the Fermi level are averaged over about 0.1 eV, so beside a steep edge they take in its tail.", "The rest of the states lies in shells that aren't named, such as most elements' outer s, or in no orbital, as between the atoms. Most metals' empty p shells aren't projected on, so their neighbours' counts and shares take in part of that weight.", "These states are calculated without spin–orbit coupling, which would split Au 5d and Se 4p."], "caution": "The crystal's structure or ground state is in some doubt; see the notes after the results.", "structure": {"cell": {"a": 3.539, "c": 21.808}, "sites": [["Co", "3a", 0, 0, 0], ["Au", "3b", 0, 0, 0.5], ["Se", "6c", 0, 0, 0.3885]], "relaxed_in": "r²SCAN", "starting_structure": "a calculated one, made by putting other elements into a structure from the Materials Project or the Crystallography Open Database and relaxing it with the learned potential PET-OMat"}, "values": {"filled_shells": {"Co 3d": {"electrons_per_atom": 7.7, "centre_eV": -2.13, "lower_mark_eV": -4.3, "upper_mark_eV": -1.1}, "Au 5d": {"electrons_per_atom": 9.6, "centre_eV": -3.73, "lower_mark_eV": -5.3, "upper_mark_eV": -2.5}, "Se 4p": {"electrons_per_atom": 4.5, "centre_eV": -4.16, "lower_mark_eV": -6.8, "upper_mark_eV": -1.3}}, "states_at_the_fermi_level_per_eV_per_atom": 0.047, "mean_states_per_eV_per_atom_in_ranges_from_the_fermi_level": {"−1.5 to 0 eV": 0.57, "−0.3 to 0 eV": 0.074, "0 to 0.3 eV": 0.1, "0 to 1.5 eV": 0.47}, "shares_at_the_fermi_level_percent": {"Se 4p": 46, "Co 3d": 36, "Au 5d": 6, "the rest": 13}, "states_at_the_fermi_level_per_eV_per_atom_of_its_element": {"Co 3d": 0.068, "Au 5d": 0.01, "Se 4p": 0.044}}, "ground_state": {"method": "r²SCAN", "program": "our DFT code", "energy_above_hull_meV_per_atom": 0, "magnetic_order": "none"}, "notes_on_the_results": {"notes": ["Within 1.5 eV of the Fermi level the density of states, per eV and atom and averaged over about 0.1 eV, is highest (1.79) at the lower end of that range. Within 1.5 eV of the Fermi level it is lowest (0.043) at −0.05 eV.", "The remaining notes are on the crystal's structure and ground state.", "The ground state's bands, in r²SCAN, touch or overlap only slightly, and that functional can close a real gap.", "Spin–orbit coupling takes the ground state's density of states at the Fermi level from 0.05 to 0.08 per eV per atom."]}, "run_times": {"this_property": ["Our DFT code, r²SCAN single point with density of states (4 atoms, 12×12×12 k-mesh, 22×22×22 k-mesh for the density of states): 13 s on 16 vCPUs (AMD EPYC)."]}}